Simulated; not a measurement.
{"formula": "LaZn9Ga3", "space_group": "C2/m", "property": "optical response and colour of a metal", "method": {"name": "r²SCAN", "program": "dft", "known_error": "In our tests on 21 metals, its reflectance near 633 nm missed the measured one by 4 percentage points in the median, but by 19 to 28 in copper, TiN and AuAl₂, and in an earlier test by 38 in VN."}, "notes": ["The spectrum is that of independent particles, without local fields or spin–orbit coupling. The free electrons' damping isn't calculated, but taken as 0.1 eV. The transitions between bands are smeared by 0.1 eV, and their lifetimes, which would smooth peaks and dips, are left out.", "A reflectance is a flat surface's at normal incidence, and the colour is that of its mirror reflection in daylight. They and ε are means over polarisations. The film is free-standing and has that mean ε, and the sunlight is AM1.5G. The sphere is far smaller than the wavelength, and a value for a range is a mean over photon energy.", "r²SCAN misplaces the f levels of La, so the transitions from or to them are unreliable.", "The lowest plasmon is taken as the first energy at which ε₁ rises through zero with an ε₂ under 2, or under 5 if that zero is sharp. The strongest peak of energy loss can lie far higher. Over 8 eV ε₁ often grazes zero, so the plasmon can be many eV wide, and another zero could have counted. Its energy hasn't been tested against measurement."], "structure": {"cell": {"a": 5.5, "b": 12.439, "c": 6.763, "beta": 112.05}, "sites": [["La", "2a", 0, 0, 0], ["Zn", "2d", 0, 0.5, 0.5], ["Zn", "8j", 0.1102, 0.3902, 0.2222], ["Zn", "8j", 0.2138, 0.1786, 0.3634], ["Ga", "2c", 0, 0, 0.5], ["Ga", "4e", 0.25, 0.25, 0]], "relaxed_in": "r²SCAN", "starting_structure": "a calculated one from the Alexandria database"}, "values": {"unscreened_plasma_energy_of_free_electrons_eV": 5.43, "least_unscreened_plasma_energy_over_polarisations_eV": 4.62, "polarisation_of_plasmon_and_onset": "in the direction in which the crystal conducts best", "lowest_plasmon_eV": 12.76, "interband_onset_eV": null, "reflectance_percent": {"450 nm": 73, "550 nm": 76, "633 nm": 75, "650 nm": 75}, "permittivity_at_633_nm": {"ε1": -24, "ε2": 38}, "interband_ε2": {"0.5 eV": 111, "0.75 eV": 68, "1 eV": 65, "1.25 eV": 57, "1.5 eV": 53, "2 eV": 36, "3 eV": 15, "5 eV": 4.6}, "plasmonic_quality_−ε1/ε2_at_633_nm": 0.63, "colour_CIELAB": {"L*": 90, "a*": 0, "b*": 2, "C*": 2}, "sunlight_absorbed_by_an_opaque_piece_percent": 25, "daylight_through_a_10_nm_film_percent": 11, "width_of_hyperbolic_range_eV": 0.0, "absorption_of_a_small_sphere_in_water_um2_per_um3": {"400 to 700 nm": 8.1, "700 to 1350 nm": 2.4}, "mean_interband_ε2_from_800_to_2500_nm": 66}, "ground_state": {"method": "r²SCAN", "program": "dft", "energy_above_hull_meV_per_atom": 85, "magnetic_order": "none"}, "notes_on_the_results": {"notes": ["The free electrons' plasma energy is 5.43 eV (6.5 at 8° from a, 5.0 nearly perpendicular to the ab plane and 4.6 along b). The plasmon is given for light polarised in the direction in which the crystal conducts best. With the transitions between bands, the lowest plasmon lies at 12.76 eV, where that polarisation's ε₁ rises through zero and ε₂, with the free electrons' part, is 0.55.", "For light polarised in the direction in which the crystal conducts best, the ε₂ of the transitions between bands is already over 1 at 0.3 eV, the lowest energy that is looked at, so no onset is given. A clear window, in which it stays under 1 just above the plasmon, is looked for only where the plasmon lies under 5 eV.", "At 633 nm, depending on the polarisation, the reflectance runs from 72 to 80%, a contrast of 9 points by the unrounded values.", "The absorption of a small sphere of it in water has no strong, clear peak between 0.5 and 5 eV, but rises to 67 μm² per μm³ by 5 eV. The sphere's plasmon needs ε₁ near −3.5 and a small ε₂.", "From 0.91 eV to 1.04 eV, ε₁ is negative for one polarisation and positive for another. But to count as hyperbolic it has to be larger in size than ε₂ in both, and no such range is 0.05 eV wide. Within that stretch it comes nearest at 0.96 eV, where ε is −50 + 82i nearly perpendicular to the bc plane and 2.1 + 62i at 5° from c."]}, "run_times": {"this_property": ["r²SCAN single point with independent-particle optics (13 atoms, 320 k-points, 158 bands, k·p interpolation between the k-points): 74 s on 16 vCPUs (AMD EPYC)."]}}